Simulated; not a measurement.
{"formula": "MgF2", "space_group": "P4_2/mnm", "property": "a calculation that gave no result", "of": {"calculation": "a search for hops in a learned potential", "settings": {"ion": "Mg", "by": "interstitial"}}, "method": {"name": "a search for hops in a learned potential, for the crystal as relaxed in r²SCAN", "program": "UPET 0.3.1, and the DFT code"}, "notes": ["The remaining notes are on the crystal's structure and ground state.", "The gap of a halide in r²SCAN is typically 25 to 35% too narrow, by our tests."], "structure": {"cell": {"a": 4.622, "c": 3.047}, "sites": [["Mg", "2a", 0, 0, 0], ["F", "4f", 0.3029, 0.3029, 0]], "relaxed_in": "r²SCAN", "starting_structure": "a measured one from the Crystallography Open Database"}, "ground_state": {"method": "r²SCAN", "program": "dft", "energy_above_hull_meV_per_atom": 0, "magnetic_order": "none"}, "notes_on_the_results": {"notes": ["No barrier is given for interstitial Mg, since the search in the learned potential failed to reach the saddle of a hop that may decide the barrier, and a second search, in PET-OMat, gave no sound path either. So DFT had no sound path to calculate. The search ran in the learned potential PET-MAD, in a supercell of 48 atoms that repeats every 8.9 Å, with the crystal's lattice held. The interstitial and its saddles were then relaxed again in a cell of 288 atoms (15.3 Å), whose energies are given. The potential has no notion of charge. The interstitial is at (0.00, 0.50, 0.00), with 6 F at 1.88 to 2.00 Å and 6 Mg at 2.70 to 2.96 Å. Energies are counted from the interstitial's lowest form. The lowest hops are one in which 2 atoms move together, by 2.31 and 2.31 Å, with its saddle at 0.03 eV (0.51 in the smaller cell); one of 1.52 Å along c, at 0.53 eV. Of 26 candidate hops, 8 were followed to a saddle, and 6 of those proved to be several hops in a row. As the potential relaxes them, without DFT, the hops that it followed to a saddle cross the crystal along a, or along a like direction in a separate row at 0.03 eV, which fails a check and may be far off. That figure doesn't count as a value. Halfway along, and roughly relaxed by the potential in the smaller cell, one hop whose saddle wasn't reached lies at 0.38 eV. The search broke down there, so that is no result. Every barrier, place, length and energy here, but the perfect crystal's, comes from structures that the learned potential relaxed and DFT didn't. Fixed settings of the search for hops, unless a run says otherwise: BFGS relaxes the defect's forms to 0.015 eV/Å or for 150 steps, whichever comes first. A band starts with 5 to 9 images between its ends, and has springs of 1 eV/Å² and the improved tangent. FIRE moves it to 0.3 eV/Å or for 25 steps, and then, with its top image climbing and looser limits for the others, to 0.04 eV/Å or for 80 steps. A band that passes a resting place is split there. A top image that hasn't settled is then moved on its own, by BFGS. A hop is given up if its ends relax to other places, if over 0.12 eV/Å is left on its top image, or if an atom jumps over 2.2 Å between images. In a larger cell BFGS relaxes each form and saddle to 0.01 eV/Å or for 110 steps, with a saddle kept from moving along its band. Any band still running 120 minutes into the search is stopped, and so is any relaxation at 180 minutes. Within one search, any second potential only recalculates the energies, with no atom moved, and its figures aren't given here."]}, "run_times": {"this_calculation": ["The learned potential PET-MAD, relaxations and nudged elastic bands for an interstitial's hops (49 atoms, at least 8 paths, minima and saddles relaxed again with 289 atoms): 16 min on 16 vCPUs (AMD EPYC).", "The learned potential PET-OMat, relaxations and nudged elastic bands for an interstitial's hops (49 atoms, at least 3 paths, minima and saddles relaxed again with 289 atoms): 16 min on 16 vCPUs (AMD EPYC).", "Together these used 8.7 vCPU-hours."]}}